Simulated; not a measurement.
{"formula": "AlVO4", "space_group": "C222_1", "property": "band gap under pressure", "method": {"name": "r²SCAN, from cells of slightly less and more volume with the shape and atoms relaxed, at 0 K", "program": "dft", "known_error": "In our tests of r²SCAN on nine mostly stiff crystals without moments, the gap's dE/d ln V was on average 1.0 eV from the measured one and its dE/dP 7 meV per GPa, though a soft crystal's error per GPa can be many times that."}, "notes": ["The remaining notes are on the crystal's structure and ground state.", "In our tests on thirteen oxides of pentavalent V, the gap in r²SCAN was from 13% narrower than the measured one to 30% wider, and more often wider."], "caution": "Some of these results are doubtful; see the notes after them.", "values": {"gap_slope_with_pressure_meV_per_GPa": null, "gap_slope_with_log_volume_eV": null, "least_direct_gap_slope_with_log_volume_eV": null, "hydrostatic_bulk_modulus_GPa": null}, "structure": {"cell": {"a": 7.933, "b": 7.932, "c": 7.922}, "sites": [["Al", "4a", 0.2389, 0, 0], ["V", "4b", 0, 0.2611, 0.25], ["O", "8c", 0.1115, 0.1377, 0.1153], ["O", "8c", 0.1344, 0.3848, 0.3618]], "relaxed_in": "r²SCAN", "starting_structure": "a calculated one from the Alexandria database"}, "ground_state": {"method": "r²SCAN", "program": "dft", "energy_above_hull_meV_per_atom": 40, "band_gap_eV": 3.77, "magnetic_order": "none"}, "notes_on_the_results": {"notes": ["Under pressure the structure rearranges, with atoms moving by up to 0.16 Å, so the numbers that follow may be far off, and don't count as results. With 2% less and more volume (steps of 0.02 in ln V), and the shape and atoms relaxed, the pressure changes by +0.03 and −1.20 GPa, which is a bulk modulus of 30.9 GPa. Each 1% of volume changes a by 0.30%, b by 0.30% and c by 0.40%. The r²SCAN gap changes by +1 meV when squeezed and by −43 meV when stretched. Those make no single slope. The squeezed side alone gives a dE/d ln V of −0.06 eV and the stretched side −2.17, and neither counts as a result. The least direct gap changes by +22 meV when squeezed and by −47 meV when stretched. Those make no single slope. The squeezed side alone gives a dE/d ln V of −1.12 eV and the stretched side −2.36, and neither counts as a result.", "Its elastic constants didn't settle whether the structure is mechanically stable, and these results are for it with its symmetry kept.", "The remaining notes are on the crystal's structure and ground state.", "The crystal lies 40 meV per atom above another structure of this formula, one from the Materials Project in space group P-1."]}, "run_times": {"this_property": ["r²SCAN relaxation in a fixed cell, 8 runs (12 atoms, 150 k-points): from 18 s (3 steps) to 35 s (6 steps) on 16 vCPUs (AMD EPYC), summing to 3.8 min.", "r²SCAN single point with band energies, 3 runs (12 atoms, 32 k-points): from 12 s (bands at 41 k-points) to 17 s (bands at 40 k-points) on 4 vCPUs (AMD EPYC), summing to 44 s.", "Together these used 63 vCPU-minutes."]}}